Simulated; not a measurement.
{"property": "hyperfine couplings of a paramagnetic defect, as ESR and ENDOR would see them", "host": "crystalline InGaZnO₄, with Ga and Zn ordered in rows", "formula": "InGaZnO4", "defect": "a vacancy of In", "symbol": "v_In", "charge": 0, "spin_S": "1/2", "lies_on": "site 2 of In's 2 kinds (6 O at a mean 2.19 Å in the crystal)", "method": "Every coupling is calculated by DFT, and not measured, in the plane-wave PAW program VASP 6.6.1 (a patched build), with the tensors as in Szász, Hornos, Marsman and Gali (Phys. Rev. B 88, 075202). Each is under its method's name: the screened hybrid HSE06; DD-PBE0, an unscreened hybrid with a share of 1/ε∞ = 0.247 of exact exchange (with ε∞ from r²SCAN in our DFT code); the meta-GGA r²SCAN; or the GGA PBEsol. With less exact exchange a trapped carrier tends to spread further. The cell has 168 sites, on r²SCAN's lattice from our DFT code, with the Γ point alone, a cutoff of 405 eV and the PAW files Ga_d_GW, In_d, O and Zn_GW. The starting structure and the spin came from an earlier search over sites, shapes and spins, in r²SCAN and HSE06 in our DFT code. HSE06 relaxed it at that spin, aiming at forces under 0.05 eV/Å. Each method was then made self-consistent at that one structure and spin, from HSE06's orbitals. The contact term includes VASP's perturbative term for the core's polarisation at O, which VASP finds with a GGA's potential in every method. It leaves out the frozen core's polarisation at Ga, In and Zn. The calculation is scalar-relativistic, with no spin–orbit coupling, and so has no g shift and no orbital term. It has no vibrations either. Nuclear spins, moments and abundances are from EasySpin's table, after Stone (IAEA INDC(NDS)-0658 and 0650). For Zn the quadrupole moment is from Stone's later table (INDC(NDS)-0833).", "lab_check": "For nuclei other than transition-metal guests' own, the method passed its check against 73 measured couplings of 45 centres: HSE06's median error in a coupling's size was 7%, with 65 within 30%. DD-PBE0's was 7%, r²SCAN's 10% and PBEsol's 19%. HSE06's median error in 16 measured quadrupole couplings' sizes was 8%, and 58 of 71 centres had the point group of their source's model. Signs weren't checked, and many of the measured values were read from abstracts or from others' tables. Another 8 measured centres have no finished calculation.", "known_error": "In tests in HSE06 on a few centres, the largest coupling of the atom with the most spin changed by up to 7% in a cell twice as large (5 centres, in SiC, AlN, Si₃N₄ and HfO₂), by up to 3% with a higher cutoff and finer grids (9 centres), and by under 1% when relaxed further (10). In the first two of those tests, weaker couplings changed by up to 11% and 6%. All of those were at the Γ point. For five more centres in smaller cells of InGaZnO₄, In₂O₃ and ZnO, three of them at a mean-value point, the higher cutoff and finer grids changed none by over 4%. In narrower gaps the spin reaches further, and the errors are larger: for Se⁺ in Si, in PBEsol, 512 sites on a mesh changed the nearest Si's coupling by about 20%, and a weaker one by over a factor of two. Each PAW file was tested on a few small radicals or free ions, against all-electron X2C in PySCF in the same functional, with the coupling's operator by our own code. Each isotope below has VASP's error in a for the worst test with s-like spin, and for the worst with pure p or d spin, whose a comes from polarisation alone, where there was such a test. Those errors are percentages of the all-electron HSE06 value, and a positive one lies on the side away from zero. With p or d spin, much of r²SCAN's and PBEsol's difference from HSE06 in a is this error in the core's treatment, so b and the atoms' spins compare the functionals more fairly. The field gradients weren't tested in that way. Quadrupole couplings of B, Zn, Ga, Ge and In may be somewhat off. Searching 61 defects again, with three times the random moves, found a lower state at 7 of their 183 stable charges (4%).", "definitions": "Couplings are for H = S·A·I, with the state's whole spin S, and include the sign of the isotope's magnetic moment. The isotropic part a is the contact term. The axial part b is half of the dipolar principal value of largest size, so an axial tensor has a + 2b along its axis and a − b across it. At g = 2, 28.0 MHz splits a line by 1 mT. Vzz is the electric field gradient's principal value of largest size, and η is |Vxx − Vyy|/|Vzz|. In the methods other than HSE06, b and Vzz are from the principal values whose axes lie nearest to HSE06's. An atom's spin is the net spin, in electrons, of all the space that is nearer to it than to any other atom, so a vacancy's is shared among its neighbours. The parts by angular momentum are those within its PAW sphere, which misses much of a diffuse orbital and can take in some of a neighbour's. Places are in Å from the defect's middle. They and the axes are in the Cartesian frame of the primitive cell below. A small v is a vacancy.", "notes": ["The search left doubts about this state, such as whether the rearranged host holds its carrier as much as the defect does, or whether it's the lowest."], "structure_in_HSE06": {"in_words": "One O lies between the sites, with 1 O at 1.31 Å and 1 In at 2.41 Å. A 4-fold site of O is empty, 1.08 Å from the O. A 6-fold site of In is empty, 1.83 Å from the O. The two empty sites are 2.21 Å apart. Of the host's other atoms, these have drawn apart: O–In from 2.17 to 3.30 Å. A host's atom between the sites, with an empty site beside it, has sometimes just swung aside, with its bonds whole.", "atoms_as_element_x_y_z_spin": ["O 0.50 -0.12 0.44 0.50", "O 1.15 1.01 0.43 0.47", "Ga -0.23 -0.81 2.53 0.00", "O -1.99 -0.05 -1.78 0.01", "In 1.50 -1.80 -0.96 0.00", "In -2.05 -1.87 -0.88 0.00", "O -0.20 3.10 -1.95 0.00", "O -1.72 -1.71 2.07 0.00", "O -2.10 2.06 0.46 0.00", "O 1.72 -0.07 -2.10 0.00", "O -0.36 1.04 2.68 0.00", "O -0.24 -2.70 -1.74 0.00", "O 1.35 -1.80 2.47 0.01", "O 3.13 -0.95 0.18 0.01", "Zn 1.37 1.93 2.43 0.00"]}, "spin_on_all_atoms_by_element": {"HSE06": {"Ga": 0.0, "In": 0.0, "O": 1.0, "Zn": 0.0}, "DD-PBE0": {"Ga": 0.0, "In": 0.0, "O": 1.0, "Zn": 0.0}, "r²SCAN": {"Ga": 0.0, "In": 0.0, "O": 1.0, "Zn": 0.0}, "PBEsol": {"Ga": 0.0, "In": 0.0, "O": 0.99, "Zn": 0.01}}, "isotopes": {"¹⁷O": {"I": "5/2", "γ/2π_MHz/T": -5.774, "Q_barn": -0.0256, "natural_abundance_percent": 0.038, "tests_on_radicals": {"with s-like spin": {"all_electron_a_in_HSE06_MHz": -275, "VASP's_error_percent": {"HSE06": 3, "r²SCAN": 15, "PBEsol": 6}}, "with pure p spin": {"all_electron_a_in_HSE06_MHz": -58.8, "VASP's_error_percent": {"HSE06": 5, "r²SCAN": 69, "PBEsol": 19}}, "VASP's_error_in_b_in_HSE06_percent": 2}}, "¹¹⁵In": {"I": "9/2", "γ/2π_MHz/T": 9.386, "Q_barn": 0.77, "natural_abundance_percent": 95.71, "tests_on_radicals": {"with s-like spin": {"all_electron_a_in_HSE06_MHz": 3007, "VASP's_error_percent": {"HSE06": -3, "r²SCAN": 0, "PBEsol": 1}}, "with pure p spin": {"all_electron_a_in_HSE06_MHz": -489, "VASP's_error_percent": {"HSE06": -3, "r²SCAN": 2, "PBEsol": -2}}, "VASP's_error_in_b_in_HSE06_percent": 0}}, "⁶⁹Ga": {"I": "3/2", "γ/2π_MHz/T": 10.248, "Q_barn": 0.171, "natural_abundance_percent": 60.108, "tests_on_radicals": {"with s-like spin": {"all_electron_a_in_HSE06_MHz": 1783, "VASP's_error_percent": {"HSE06": -1, "r²SCAN": -3, "PBEsol": 0}}, "with pure p spin": {"all_electron_a_in_HSE06_MHz": -310, "VASP's_error_percent": {"HSE06": 22, "r²SCAN": 31, "PBEsol": 5}}, "VASP's_error_in_b_in_HSE06_percent": -2}}, "⁶⁷Zn": {"I": "5/2", "γ/2π_MHz/T": 2.669, "Q_barn": 0.122, "natural_abundance_percent": 4.1, "tests_on_radicals": {"with s-like spin": {"all_electron_a_in_HSE06_MHz": 577, "VASP's_error_percent": {"HSE06": -2, "r²SCAN": -1, "PBEsol": 0}}, "VASP's_error_in_b_in_HSE06_percent": 3}}}, "about_the_shells": "No symmetry was imposed on the runs. The approximate point group has those of the crystal's operations that keep the nearby atoms within 0.07 Å (0.2 Å in a flexible network, if its bonds match), and the main spins and their couplings within 15%, in HSE06 or on a mesh if one was run. Spins and tensors are averaged over it, since the supercell and its k-point often have less symmetry than the defect. Where they split like nuclei by more than that, the group found is too low. A shell is the nuclei of one element that lie about as far from the defect's middle and whose principal values match within about 5% of the largest, by symmetry or by chance. Its values are their mean, and its place, neighbours and axis are those of one of them. Only the defect's own atoms, those with the most spin and the most strongly coupled are given, and none that lies nearly as close to the defect's image in the next cell. The values are for one frozen structure, whose spin can be gathered on fewer atoms than ESR finds. A real centre that hops or tunnels between like distortions shows their average, and one on another of the host's sites may differ.", "approximate_point_group": "C1", "shells": [{"nucleus": "¹⁷O", "count": 1, "role": "the defect's own and the one with the most spin in HSE06", "place_Å": "0.50 -0.12 0.44", "neighbours": "1 O at 1.31 Å and 1 In at 2.41 Å", "spin_on_each_atom": {"HSE06": 0.499, "DD-PBE0": 0.499, "r²SCAN": 0.484, "PBEsol": 0.461}, "spin_in_its_sphere_in_HSE06": {"s": 0.009, "p": 0.415}, "isotropic_a_MHz": {"HSE06": -49.3, "DD-PBE0": -48.6, "r²SCAN": -71.4, "PBEsol": -23.2}, "core's_part_of_a_in_HSE06_MHz": 72.9, "axial_b_MHz": {"HSE06": -87.5, "DD-PBE0": -87.6, "r²SCAN": -84.8, "PBEsol": -78.0}, "principal_values_in_HSE06_MHz": [-224, 40.6, 35.8], "axis_of_b_in_HSE06": "0.73 -0.39 0.55", "quadrupole_coupling_eQVzz/h_MHz": {"HSE06": -14.0, "DD-PBE0": -14.0, "r²SCAN": -14.2, "PBEsol": -13.6}, "η_in_HSE06": 0.97}, {"nucleus": "¹⁷O", "count": 1, "place_Å": "1.15 1.01 0.43", "from_the_nearest_atom_with_the_most_spin_Å": 1.31, "neighbours": "1 O at 1.31 Å, 1 Zn at 2.22 Å and 1 In at 2.39 Å", "spin_on_each_atom": {"HSE06": 0.469, "DD-PBE0": 0.469, "r²SCAN": 0.458, "PBEsol": 0.442}, "spin_in_its_sphere_in_HSE06": {"s": 0.009, "p": 0.387}, "isotropic_a_MHz": {"HSE06": -47.0, "DD-PBE0": -46.3, "r²SCAN": -68.1, "PBEsol": -22.2}, "core's_part_of_a_in_HSE06_MHz": 68.3, "axial_b_MHz": {"HSE06": -82.3, "DD-PBE0": -82.4, "r²SCAN": -80.2, "PBEsol": -74.4}, "principal_values_in_HSE06_MHz": [-212, 37.7, 32.9], "axis_of_b_in_HSE06": "0.71 -0.41 0.57", "quadrupole_coupling_eQVzz/h_MHz": {"HSE06": -14.1, "DD-PBE0": -14.1, "r²SCAN": -14.2, "PBEsol": -13.6}, "η_in_HSE06": 0.91}, {"nucleus": "¹¹⁵In", "count": 1, "place_Å": "1.50 -1.80 -0.96", "from_the_nearest_atom_with_the_most_spin_Å": 2.41, "neighbours": "6 O at 2.08 to 2.41 Å", "spin_on_each_atom": {"HSE06": -0.002, "DD-PBE0": -0.001, "r²SCAN": -0.002, "PBEsol": -0.001}, "spin_in_its_sphere_in_HSE06": {"s": -0.001, "p": -0.002}, "isotropic_a_MHz": {"HSE06": -22.2, "DD-PBE0": -21.6, "r²SCAN": -28.5, "PBEsol": -28.8}, "axial_b_MHz": {"HSE06": -0.55, "DD-PBE0": -0.54, "r²SCAN": -0.93, "PBEsol": -0.72}, "principal_values_in_HSE06_MHz": [-23.3, -21.7, -21.6], "axis_of_b_in_HSE06": "-0.61 0.33 0.72", "quadrupole_coupling_eQVzz/h_MHz": {"HSE06": 233, "DD-PBE0": 233, "r²SCAN": 216, "PBEsol": 210}, "η_in_HSE06": 0.62}, {"nucleus": "¹¹⁵In", "count": 1, "place_Å": "3.12 0.92 -0.92", "from_the_nearest_atom_with_the_most_spin_Å": 3.13, "neighbours": "6 O at 2.08 to 2.39 Å", "spin_on_each_atom": {"HSE06": -0.001, "DD-PBE0": -0.001, "r²SCAN": -0.001, "PBEsol": -0.001}, "spin_in_its_sphere_in_HSE06": {"s": -0.001, "p": -0.001}, "isotropic_a_MHz": {"HSE06": -21.1, "DD-PBE0": -20.6, "r²SCAN": -28.0, "PBEsol": -26.4}, "axial_b_MHz": {"HSE06": -0.29, "DD-PBE0": -0.28, "r²SCAN": -0.56, "PBEsol": -0.38}, "principal_values_in_HSE06_MHz": [-21.7, -21.1, -20.6], "quadrupole_coupling_eQVzz/h_MHz": {"HSE06": 209, "DD-PBE0": 209, "r²SCAN": 195, "PBEsol": 191}, "η_in_HSE06": 0.45}, {"nucleus": "⁶⁹Ga", "count": 1, "place_Å": "-0.23 -0.81 2.53", "from_the_nearest_atom_with_the_most_spin_Å": 2.31, "neighbours": "4 O at 1.80 to 1.97 Å", "spin_on_each_atom": {"HSE06": -0.002, "DD-PBE0": -0.002, "r²SCAN": -0.002, "PBEsol": -0.001}, "spin_in_its_sphere_in_HSE06": {"s": -0.001, "p": -0.001}, "isotropic_a_MHz": {"HSE06": -14.0, "DD-PBE0": -13.9, "r²SCAN": -16.8, "PBEsol": -15.5}, "axial_b_MHz": {"HSE06": 0.69, "DD-PBE0": 0.7, "r²SCAN": 0.59, "PBEsol": 0.65}, "principal_values_in_HSE06_MHz": [-14.8, -14.6, -12.6], "axis_of_b_in_HSE06": "-0.21 -0.65 0.73", "quadrupole_coupling_eQVzz/h_MHz": {"HSE06": 34.5, "DD-PBE0": 34.6, "r²SCAN": 32.5, "PBEsol": 30.3}, "η_in_HSE06": 0.26}, {"nucleus": "¹⁷O", "count": 1, "place_Å": "1.35 -1.80 2.47", "from_the_nearest_atom_with_the_most_spin_Å": 2.76, "neighbours": "2 Ga at 1.87 to 1.91 Å and 1 Zn at 2.00 Å", "spin_on_each_atom": {"HSE06": 0.015, "DD-PBE0": 0.015, "r²SCAN": 0.021, "PBEsol": 0.027}, "spin_in_its_sphere_in_HSE06": {"s": 0.001, "p": 0.013}, "isotropic_a_MHz": {"HSE06": -4.0, "DD-PBE0": -3.98, "r²SCAN": -5.44, "PBEsol": -4.09}, "core's_part_of_a_in_HSE06_MHz": 2.27, "axial_b_MHz": {"HSE06": -3.02, "DD-PBE0": -3.01, "r²SCAN": -4.12, "PBEsol": -4.73}, "principal_values_in_HSE06_MHz": [-10.0, -1.06, -0.89], "axis_of_b_in_HSE06": "0.34 -0.51 0.79", "quadrupole_coupling_eQVzz/h_MHz": {"HSE06": 5.17, "DD-PBE0": 5.17, "r²SCAN": 4.97, "PBEsol": 4.85}, "η_in_HSE06": 0.67}, {"nucleus": "¹⁷O", "count": 1, "place_Å": "3.09 1.04 2.57", "from_the_nearest_atom_with_the_most_spin_Å": 3.55, "neighbours": "1 Ga at 1.87 Å and 2 Zn at 1.95 to 1.97 Å", "spin_on_each_atom": {"HSE06": 0.012, "DD-PBE0": 0.012, "r²SCAN": 0.018, "PBEsol": 0.022}, "spin_in_its_sphere_in_HSE06": {"s": 0.001, "p": 0.011}, "isotropic_a_MHz": {"HSE06": -3.43, "DD-PBE0": -3.4, "r²SCAN": -4.88, "PBEsol": -3.94}, "core's_part_of_a_in_HSE06_MHz": 1.77, "axial_b_MHz": {"HSE06": -2.33, "DD-PBE0": -2.32, "r²SCAN": -3.3, "PBEsol": -3.86}, "principal_values_in_HSE06_MHz": [-8.09, -1.14, -1.06], "axis_of_b_in_HSE06": "0.67 -0.17 0.73", "quadrupole_coupling_eQVzz/h_MHz": {"HSE06": 2.89, "DD-PBE0": 2.9, "r²SCAN": 2.79, "PBEsol": 2.77}, "η_in_HSE06": 0.83}, {"nucleus": "⁶⁷Zn", "count": 1, "place_Å": "1.37 1.93 2.43", "from_the_nearest_atom_with_the_most_spin_Å": 2.99, "neighbours": "5 O at 1.92 to 2.22 Å", "spin_on_each_atom": {"HSE06": 0.001, "DD-PBE0": 0.001, "r²SCAN": 0.003, "PBEsol": 0.005}, "spin_in_its_sphere_in_HSE06": {"s": -0.001, "p": -0.001, "d": 0.003}, "isotropic_a_MHz": {"HSE06": -4.83, "DD-PBE0": -4.76, "r²SCAN": -6.29, "PBEsol": -5.51}, "axial_b_MHz": {"HSE06": 0.48, "DD-PBE0": 0.49, "r²SCAN": 0.61, "PBEsol": 0.73}, "principal_values_in_HSE06_MHz": [-5.74, -4.89, -3.86], "quadrupole_coupling_eQVzz/h_MHz": {"HSE06": 19.1, "DD-PBE0": 19.1, "r²SCAN": 18.3, "PBEsol": 17.4}, "η_in_HSE06": 0.19}], "agreement_between_methods": {"about": "Each is against HSE06. The overlap is 1 − Σ|s − s′|/Σ(|s| + |s′|) over all atoms, and is 1 where their spins are the same. The counts and the mean are over the shells above that have a principal value of 5 MHz or more in HSE06, and the mean is of the changes' sizes, in the principal value whose axis lies nearest to that of HSE06's largest. DD-PBE0 has nearly HSE06's share of exact exchange in this host, so their agreement is little test.", "DD-PBE0": {"overlap_of_the_atoms'_spins": 1.0, "shells_with_the_same_sign_of_a": "8 of 8", "same_strongest_shell": true, "mean_change_in_the_largest_principal_value_percent": 1}, "r²SCAN": {"overlap_of_the_atoms'_spins": 0.97, "shells_with_the_same_sign_of_a": "8 of 8", "same_strongest_shell": true, "mean_change_in_the_largest_principal_value_percent": 26}, "PBEsol": {"overlap_of_the_atoms'_spins": 0.94, "shells_with_the_same_sign_of_a": "8 of 8", "same_strongest_shell": true, "mean_change_in_the_largest_principal_value_percent": 26}}, "host_crystal": {"space_group": "P2/m", "primitive_cell_Å": ["6.6346 0.0248 0.0275", "-1.6479 2.8543 0.0000", "1.6985 0.9806 8.6074"], "supercell_matrix": [[-2, -3, 1], [0, 3, -1], [-1, -3, -1]], "nearest_image_Å": 13.2}, "run_times": ["a rough start in PBEsol or PBEsol+U, an HSE06 relaxation, and the couplings in HSE06 and then in the three other methods, in VASP (167 atoms): 11,985 s on 32 vCPUs (AMD EPYC)."]}